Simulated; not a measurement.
{"formula": "Mn(C4H4N2)2(SeCN)2", "space_group": "C2/m", "property": "orbital make-up of the electronic states", "method": {"name": "r²SCAN+rVV10, with Löwdin's projections of the states", "program": "our DFT code", "known_error": "In our tests on 61 crystals, our DFT code and VASP agreed within 0.05 eV on a centre and 1 point on a share nine times in ten, but another choice of orbitals often changes a share by 10 to 60% of itself, and typically moves a centre by 0.1 eV, or by 0.3 for an early metal's d and 0.7 for a metal's p."}, "notes": ["Our DFT code projects the states on free atoms' orbitals, made orthogonal by Löwdin's method, and our own script averages over energy, so counts and shares are approximate.", "A shell's centre is the mean energy of the middle 80% of its filled states, over all its element's atoms, and its marks are the means around their 10% and 90% points. Its count includes its share of the bonds, so a formally empty shell has one too.", "What a shell has below the lowest energy that is counted, as in the 2s bands of N, O and F, is left out, so its count can be short.", "Energies are from the valence-band top, and states are counted down to −12 eV. A shell may have gaps between its marks, so its centre is a mean and needn't be a level. Weight in a distant band can pull a mark far out, and the centre too.", "The shares of the highest filled and the lowest empty state are means over any states that are degenerate with them. Those within 0.3 eV can differ, since a flatter band nearby can outweigh that state.", "The rest of the states lies in shells that aren't named, such as most elements' outer s, or in no orbital, as between the atoms. Most metals' empty p shells aren't projected on, so their neighbours' counts and shares take in part of that weight.", "These states are calculated without spin–orbit coupling, which would split Se 4p.", "The remaining notes are on the crystal's structure and ground state.", "Without a U, the gap in r²SCAN+rVV10 of a compound with moments on an open d shell can be several times too narrow.", "r²SCAN+rVV10 can choose the wrong magnetic order, or give one to a crystal that really has none."], "values": {"filled_shells": {"Mn 3d": {"electrons_per_atom": 5.2, "centre_eV": -2.09, "lower_mark_eV": -5.1, "upper_mark_eV": -0.1}, "C 2p": {"electrons_per_atom": 2.4, "centre_eV": -6.04, "lower_mark_eV": -9.5, "upper_mark_eV": -2.9}, "N 2p": {"electrons_per_atom": 3.4, "centre_eV": -5.21, "lower_mark_eV": -8.6, "upper_mark_eV": -2.1}, "H 1s": {"electrons_per_atom": 0.6, "centre_eV": -7.26, "lower_mark_eV": -9.5, "upper_mark_eV": -4.6}, "Se 4p": {"electrons_per_atom": 4.3, "centre_eV": -2.01, "lower_mark_eV": -6.2, "upper_mark_eV": -0.8}}, "shares_within_0.3_eV_of_the_valence_band_top_percent": {"Mn 3d": 55, "N 2p": 20, "Se 4p": 8, "C 2p": 4, "H 1s": 2, "the rest": 10}, "shares_within_0.3_eV_of_the_conduction_band_bottom_percent": {"N 2p": 48, "C 2p": 39, "Mn 3d": 8, "Se 4p": 1, "the rest": 4}, "shares_of_the_highest_filled_state_percent": {"Mn 3d": 51, "Se 4p": 18, "N 2p": 16, "C 2p": 4, "H 1s": 1, "the rest": 10}, "shares_of_the_lowest_empty_state_percent": {"N 2p": 47, "C 2p": 39, "Mn 3d": 8, "Se 4p": 1, "the rest": 4}}, "structure": {"cell": {"a": 10.308, "b": 10.465, "c": 6.937, "beta": 116.27}, "sites": [["Mn", "2a", 0, 0, 0], ["C", "4i", 0.2017, 0, 0.5041], ["C", "8j", 0.1186, 0.2329, 0.839], ["C", "8j", 0.2113, 0.3257, 0.829], ["N", "4i", 0.0956, 0, 0.3402], ["N", "8j", 0.157, 0.1568, 0.01], ["H", "8j", 0.0119, 0.2187, 0.7079], ["H", "8j", 0.1785, 0.3861, 0.6883], ["Se", "4i", 0.3677, 0, 0.7403]], "relaxed_in": "r²SCAN+rVV10", "starting_structure": "a measured one from the Crystallography Open Database"}, "ground_state": {"method": "r²SCAN+rVV10", "program": "our DFT code", "energy_above_hull_meV_per_atom": 265, "magnetic_order": "antiferromagnetic"}, "notes_on_the_results": {"notes": ["The remaining notes are on the crystal's structure and ground state.", "Its volume ends 5% smaller than in the measured structure from which it began. The calculation leaves out thermal and zero-point expansion."]}, "run_times": {"this_property": ["Our DFT code, r²SCAN+rVV10 single point with density of states (54 atoms, 3×3×3 k-mesh, 294-point k-mesh for the density of states, spin-polarised): 2.0 min on 16 vCPUs (AMD EPYC)."]}}